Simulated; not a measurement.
{"formula": "Tl4Te2Se5", "space_group": "Cm", "property": "orbital make-up of the electronic states", "method": {"name": "r²SCAN+rVV10, with Löwdin's projections of the states", "program": "our DFT code", "known_error": "In our tests on 61 crystals, our DFT code and VASP agreed within 0.05 eV on a centre and 1 point on a share nine times in ten, but another choice of orbitals often changes a share by 10 to 60% of itself, and typically moves a centre by 0.1 eV, or by 0.3 for an early metal's d and 0.7 for a metal's p."}, "notes": ["Our DFT code projects the states on free atoms' orbitals, made orthogonal by Löwdin's method, and our own script averages over energy, so counts and shares are approximate.", "A shell's centre is the mean energy of the middle 80% of its filled states, over all its element's atoms, and its marks are the means around their 10% and 90% points. Its count includes its share of the bonds, so a formally empty shell has one too.", "Energies are from the valence-band top, and states are counted down to −17 eV. A shell may have gaps between its marks, so its centre is a mean and needn't be a level. Weight in a distant band can pull a mark far out, and the centre too.", "The shares of the highest filled and the lowest empty state are means over any states that are degenerate with them. Those within 0.3 eV can differ, since a flatter band nearby can outweigh that state.", "The rest of the states lies in shells that aren't named, such as most elements' outer s, or in no orbital, as between the atoms.", "These states are calculated without spin–orbit coupling, which would split Se 4p, Te 5p and Tl 6p.", "The remaining notes are on the crystal's structure and ground state.", "Without spin–orbit coupling, a narrow gap in r²SCAN+rVV10 of a compound of Sb, Te, Hg or Tl can be too wide as well as too narrow."], "caution": "The crystal's structure or ground state is in some doubt; see the notes after the results.", "values": {"filled_shells": {"Tl 6s": {"electrons_per_atom": 1.9, "centre_eV": -4.95, "lower_mark_eV": -6.6, "upper_mark_eV": -1.3}, "Tl 6p": {"electrons_per_atom": 1.1, "centre_eV": null, "lower_mark_eV": null, "upper_mark_eV": -1.1}, "Te 5s": {"electrons_per_atom": 1.8, "centre_eV": -11.95, "lower_mark_eV": -15.0, "upper_mark_eV": -7.3}, "Te 5p": {"electrons_per_atom": 3.6, "centre_eV": null, "lower_mark_eV": null, "upper_mark_eV": -1.1}, "Se 4p": {"electrons_per_atom": 4.4, "centre_eV": -2.48, "lower_mark_eV": -5.8, "upper_mark_eV": -0.9}}, "shares_within_0.3_eV_of_the_valence_band_top_percent": {"Se 4p": 50, "Te 5p": 29, "Tl 6s": 10, "Tl 6p": 7, "Te 5s": 1, "the rest": 2}, "shares_within_0.3_eV_of_the_conduction_band_bottom_percent": {"Se 4p": 35, "Te 5p": 28, "Tl 6p": 23, "Te 5s": 5, "Tl 6s": 2, "the rest": 8}, "shares_of_the_highest_filled_state_percent": {"Se 4p": 58, "Te 5p": 26, "Tl 6s": 9, "Tl 6p": 5, "Te 5s": 1, "the rest": 1}, "shares_of_the_lowest_empty_state_percent": {"Tl 6p": 35, "Te 5p": 28, "Se 4p": 27, "Tl 6s": 2, "Te 5s": 1, "the rest": 7}}, "structure": {"cell": {"a": 10.577, "b": 7.512, "c": 8.759, "beta": 97.24}, "sites": [["Tl", "2a", 0, 0, 0], ["Tl", "2a", 0.1558, 0, 0.6868], ["Tl", "2a", 0.5013, 0, 0.3925], ["Tl", "2a", 0.6729, 0, 0.7925], ["Te", "2a", 0.3924, 0, 1.0045], ["Te", "2a", 0.8545, 0, 0.4224], ["Se", "2a", 0.0735, 0, 0.3426], ["Se", "4b", 0.2658, 0.2627, 0.0859], ["Se", "4b", 0.3792, 0.2501, 0.6235]], "relaxed_in": "r²SCAN+rVV10", "starting_structure": "a calculated one from the Alexandria database"}, "ground_state": {"method": "r²SCAN+rVV10", "program": "our DFT code", "energy_above_hull_meV_per_atom": 60, "magnetic_order": "none"}, "notes_on_the_results": {"notes": ["Part of Tl 6p lies far down, among the s bands, which pull its lower mark down to −13.5 eV, and can pull its centre too, which comes out at −4.35 eV, so neither is given as a value.", "Part of Te 5p lies far down, among the s bands, which pull its lower mark down to −9.2 eV, and can pull its centre too, which comes out at −4.08 eV, so neither is given as a value.", "The remaining notes are on the crystal's structure and ground state.", "The crystal's relaxation moved far from the starting structure."]}, "run_times": {"this_property": ["Our DFT code, r²SCAN+rVV10 single point with density of states (11 atoms, 100 k-points, 567-point k-mesh for the density of states): 80 s on 16 vCPUs (Intel Xeon)."]}}